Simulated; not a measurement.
{"formula": "Zr4CS", "space_group": "C2/m", "property": "orbital make-up of the electronic states", "method": {"name": "r²SCAN, with Löwdin's projections of the states", "program": "our DFT code", "known_error": "In our tests on 61 crystals, our DFT code and VASP agreed within 0.05 eV on a centre and 1 point on a share nine times in ten, but another choice of orbitals often changes a share by 10 to 60% of itself, and typically moves a centre by 0.1 eV, or by 0.3 for an early metal's d and 0.7 for a metal's p."}, "notes": ["Our DFT code projects the states on free atoms' orbitals, made orthogonal by Löwdin's method, and our own script averages over energy, so counts and shares are approximate.", "A shell's centre is the mean energy of the middle 80% of its filled states, over all its element's atoms, and its marks are the means around their 10% and 90% points. Its count includes its share of the bonds, so a formally empty shell has one too.", "Energies are from the Fermi level, and states are counted down to −17 eV. A shell may have gaps between its marks, so its centre is a mean and needn't be a level. Weight in a distant band can pull a mark far out, and the centre too.", "Densities of states are of both spins, and are converged to about 5%, except beside narrow peaks and in dips. Those at the Fermi level are averaged over about 0.1 eV, so beside a steep edge they take in its tail.", "The rest of the states lies in shells that aren't named, such as most elements' outer s, or in no orbital, as between the atoms. Most metals' empty p shells aren't projected on, so their neighbours' counts and shares take in part of that weight."], "structure": {"cell": {"a": 12.306, "b": 3.392, "c": 6.109, "beta": 116.75}, "sites": [["Zr", "4i", 0.1319, 0, 0.8188], ["Zr", "4i", 0.3796, 0, 0.7444], ["C", "2a", 0, 0, 0], ["S", "2d", 0, 0.5, 0.5]], "relaxed_in": "r²SCAN", "starting_structure": "a calculated one from the Alexandria database"}, "values": {"filled_shells": {"Zr 4d": {"electrons_per_atom": 3.0, "centre_eV": -2.08, "lower_mark_eV": -6.8, "upper_mark_eV": -0.4}, "C 2p": {"electrons_per_atom": 3.3, "centre_eV": -3.35, "lower_mark_eV": -4.0, "upper_mark_eV": -2.0}, "S 3p": {"electrons_per_atom": 4.4, "centre_eV": -5.84, "lower_mark_eV": -6.6, "upper_mark_eV": -3.8}}, "states_at_the_fermi_level_per_eV_per_atom": 0.41, "mean_states_per_eV_per_atom_in_ranges_from_the_fermi_level": {"−1.5 to 0 eV": 0.84, "−0.3 to 0 eV": 0.55, "0 to 0.3 eV": 0.52, "0 to 1.5 eV": 0.54}, "shares_at_the_fermi_level_percent": {"Zr 4d": 85, "C 2p": 3, "S 3p": 2, "the rest": 10}, "states_at_the_fermi_level_per_eV_per_atom_of_its_element": {"Zr 4d": 0.52, "C 2p": 0.075, "S 3p": 0.048}}, "ground_state": {"method": "r²SCAN", "program": "our DFT code", "energy_above_hull_meV_per_atom": null, "magnetic_order": "antiferromagnetic"}, "notes_on_the_results": {"notes": ["Within 1.5 eV of the Fermi level the density of states, per eV and atom and averaged over about 0.1 eV, is highest (1.20) at −0.90 eV. It stays above half of that from −1.88 to −0.18 eV, which reaches beyond those 1.5 eV. Within 1.5 eV of the Fermi level it is lowest (0.36) at +0.65 eV.", "The remaining notes are on the crystal's structure and ground state.", "The spin density's absolute value adds up to 0.76 μB per formula unit, and the moments within atomic spheres, without their signs, to 0.11. Before it's relaxed, this state lies 1.3 meV per atom below the one without spin, and 1.3 on a finer k-mesh. Another pattern of the spins is too close in energy to rank, so the pattern is in doubt, and with it the bands near the Fermi level. DFT often gives a metal weak moments that the real one lacks, so this one's may not be real.", "The energy above the hull has no value, since the competing phases weren't searched for spins that no one atom holds, which could lower them too. The crystal's state without spin lies at least 80 meV per atom above the hull, by our list of measured and predicted phases in the same method, and perhaps much more."]}, "run_times": {"this_property": ["Our DFT code, r²SCAN single point with density of states (6 atoms, 847 k-points, 4,800-point k-mesh for the density of states, spin-polarised): 17 min on 4 vCPUs (Intel Xeon).", "Our DFT code, r²SCAN single point with density of states (6 atoms, 847 k-points, 4,800-point k-mesh for the density of states, spin-polarised): 3.9 min on 16 vCPUs (Intel Xeon).", "Together these used 2.2 vCPU-hours."]}}